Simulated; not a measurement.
{"formula": "Rb3NaTh2S6", "space_group": "C2/m", "property": "lattice thermal conductivity", "of": {"temperature_K": 300}, "method": {"name": "the phonons' Boltzmann equation with three-phonon, four-phonon and isotope scattering, and wave-like tunnelling between branches, on forces from r²SCAN+rVV10", "program": "The DFT code, phono3py 4.13 and FourPhonon 1.3, with our own scripts for the force constants", "known_error": "In our test of r²SCAN near 300 K on 44 crystals that are bonded in three dimensions, it lay typically 13% above single crystals' measured values and 50% above polycrystals', and one in ten was off by a factor of 2."}, "notes": ["Rb and Na are ordered here on sites with like surroundings, over which a real sample may mix them at random. The conductivity is the ordered model's. Scattering by disorder is left out, so the disordered alloy's may be several times lower, above all where it mixes unlike masses.", "The conductivity is a mean over directions, for the perfect lattice as it is at 0 K, whether or not that survives to this temperature.", "The force constants were fitted to the forces in 118 randomly displaced supercells, with Born charges found by perturbation theory with r²SCAN.", "The strongest bonds set the cubic forces' share, which says little of a loosely held atom.", "The carriers' medians are weighted by the heat that each mode carries, and that of the free path needn't be the product of the other two. These medians follow whichever modes still carry the heat, so more scattering can raise them.", "Branches are counted from the lowest at each wavevector.", "The phonons' mesh has 810 wavevectors, and a listed mode's share of the heat is that of all its equivalent wavevectors together. The modes nearest Γ also stand for the longer waves that the mesh misses, so their shares, and those of the lowest frequencies, depend on the mesh.", "Tunnelling between branches is in the conductivity, and is left out of the shares of the heat and of the medians.", "An element's sites are numbered in the order in which the structure lists them.", "Wavevectors q are in the reciprocal axes of the conventional cell. After ≡ comes the shortest equivalent one.", "The vibrations are calculated without spin–orbit coupling, which can shift them with such heavy atoms.", "The remaining notes are on the crystal's structure and ground state.", "The gap in r²SCAN+rVV10 is typically 20 to 30% too narrow, by our tests."], "structure": {"cell": {"a": 7.295, "b": 12.628, "c": 7.965, "beta": 107.55}, "sites": [["Rb", "2a", 0, 0, 0], ["Rb", "4g", 0, 0.3436, 0], ["Na", "2d", 0, 0.5, 0.5], ["Th", "4h", 0, 0.1675, 0.5], ["S", "4i", 0.2119, 0, 0.696], ["S", "8j", 0.2452, 0.3218, 0.7018]], "relaxed_in": "r²SCAN+rVV10", "starting_structure": "a calculated one from the Alexandria database"}, "values": {"conductivity_W_per_m_K": 1.6, "conductivity_by_axis_W_per_m_K": {"a": 1.7, "b": 1.5, "c": 1.7}, "principal_conductivities_W_per_m_K": [1.5, 1.6, 1.7], "isotopically_pure_conductivity_W_per_m_K": 1.6, "conductivity_in_100_nm_grains_W_per_m_K": 1.2, "conductivity_by_axis_within_one_100_nm_grain_W_per_m_K": {"a": 1.3, "b": 1.2, "c": 1.2}, "frequency_below_which_heat_is_carried_in_100_nm_grains_cm-1": {"50%": 43, "90%": 100}, "percent_of_heat_by_the_lowest_three_branches_in_100_nm_grains": 71, "lattice_thermal_diffusivity_mm2_per_s": 1.2, "isochoric_heat_capacity_MJ_per_m3_K": 1.35, "heat_carriers": {"median_free_path_nm": 23, "median_speed_km_per_s": 1.8, "median_lifetime_ps": 11, "percent_of_heat_capacity_that_carries_half_the_heat": 1.5}, "frequency_below_which_heat_is_carried_cm-1": {"50%": 39, "90%": 88}, "percent_of_heat_by_frequency_cm-1": {"0 to 20": 19, "20 to 40": 33, "40 to 60": 26, "60 to 80": 9, "80 to 100": 5, "100 to 120": 3, "over 120": 4}, "percent_of_heat_by_branch": {"1": 31, "2": 23, "3": 25, "4": 2, "5": 2, "6": 1, "7 to 36": 17}, "modes_that_carry_the_most_heat": [{"branch": 3, "at": "q = (0, 0, 1/9)", "equivalent_wavevectors": 2, "frequency_cm-1": 19, "speed_km_per_s": 3.8, "lifetime_ps": 66, "percent_of_heat": 3.0}, {"branch": 2, "at": "q = (1/9, 0, −1/9)", "equivalent_wavevectors": 2, "frequency_cm-1": 12, "speed_km_per_s": 2.1, "lifetime_ps": 160, "percent_of_heat": 2.5}, {"branch": 3, "at": "q = (1/9, 0, 0)", "equivalent_wavevectors": 2, "frequency_cm-1": 20, "speed_km_per_s": 3.7, "lifetime_ps": 36, "percent_of_heat": 1.8}, {"branch": 1, "at": "q = (1/9, 1/5, 0)", "equivalent_wavevectors": 4, "frequency_cm-1": 14, "speed_km_per_s": 1.9, "lifetime_ps": 64, "percent_of_heat": 1.4}, {"branch": 1, "at": "q = (0, 1/5, 0)", "equivalent_wavevectors": 2, "frequency_cm-1": 9, "speed_km_per_s": 1.7, "lifetime_ps": 110, "percent_of_heat": 1.2}, {"branch": 1, "at": "q = (0, 1/5, 1/9)", "equivalent_wavevectors": 4, "frequency_cm-1": 15, "speed_km_per_s": 2.2, "lifetime_ps": 40, "percent_of_heat": 1.2}, {"branch": 1, "at": "q = (1/9, 0, 1/9)", "equivalent_wavevectors": 2, "frequency_cm-1": 18, "speed_km_per_s": 2.1, "lifetime_ps": 91, "percent_of_heat": 1.1}, {"branch": 3, "at": "q = (1/9, 1/5, −1/9)", "equivalent_wavevectors": 4, "frequency_cm-1": 29, "speed_km_per_s": 3.6, "lifetime_ps": 14, "percent_of_heat": 1.1}], "heat_capacity_weighted_anharmonic_linewidth_percent_of_frequency": 2.4, "cubic_forces_at_classical_thermal_displacements_percent_of_harmonic": 21, "four_phonon_percent_of_heat_carrying_phonons_scattering": 9, "tunnelling_percent_of_conductivity": 7}, "ground_state": {"method": "r²SCAN+rVV10", "program": "dft", "energy_above_hull_meV_per_atom": 0, "magnetic_order": "none"}, "notes_on_the_results": {"notes": ["The direction of the lowest principal value lies along b.", "The conductivity would be 11% higher without four-phonon scattering, and unchanged in the relaxation-time approximation.", "Our own correction for the longest sound waves, which phono3py's mesh samples poorly, gives 9% of the conductivity.", "The grains' walls are taken to scatter every phonon. The conductivity in grains includes 0.11 W/(m K) of tunnelling, which was calculated again with the walls' scattering added to the modes' widths. The values by axis within one grain include tunnelling.", "Tunnelling isn't calculated again for the mean values without four-phonon scattering and with one isotope of each element, but is held at 0.11 W/(m K).", "By the fitted force constants, the lowest optical mode at Γ is 64 cm⁻¹, with 79% of its kinetic energy on Rb (59% on Rb1 and 20% on Rb2) and 18% on Th; and the lowest mode of the waves that double the cell, at the zone-boundary point q = (1, 0, 0) ≡ (0, 1, 0), is 37 cm⁻¹, with 51% of its kinetic energy on Th, 35% on Rb (35% on Rb2) and 14% on S (14% on S2). Under 40 cm⁻¹ the fit can be off by tens of cm⁻¹, and can hide a weak instability. A mode can be low because its atoms are heavy, so these shares needn't show which atom is held most loosely.", "A separate calculation of its harmonic spectrum, by frozen waves, found no imaginary mode at its own wavevectors."]}, "run_times": {"this_property": ["Drawing of randomly displaced supercells: 1 s on 4 vCPUs (Intel Xeon).", "r²SCAN+rVV10 single point, 122 runs: from 7 s to 55 s (both of those: 48 atoms, 2×2×2 k-mesh) on 16 vCPUs, summing to 44 min.", "r²SCAN DFPT permittivity and Born charges with their ground state (12 atoms, 24 k-points, further k-points of its own for the field's response): 29 s on 16 vCPUs (Intel Xeon).", "phono3py and FourPhonon, phonon Boltzmann transport with three-phonon scattering and randomly sampled four-phonon processes, after a fit of force constants to given forces (12 atoms, 810 three-phonon q-points): 6.7 min on 16 vCPUs (AMD EPYC).", "Together these used 14 vCPU-hours."]}}